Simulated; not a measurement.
{"reaction": "AlMe → Al + Me", "what": "Loss of Me from methylaluminium as a radical, in the gas", "ligands": {"Me": "methyl"}, "about": "Each species is calculated as one uncharged molecule in vacuum, in its lowest form found, whatever its form in a real solid, liquid or vapour. Molecules are chosen to fill series, and some have never been made.", "series": ["Loss of Me from MMe as a radical, in the gas", "Loss of X from AlX as a radical, in the gas", "Loss of Me from AlMeₙ as a radical, in the gas"], "method": {"program": "The DFT code, in Gaussian basis sets, with all electrons and scalar relativity (X2C).", "structures": "Shapes, conformers and spins were searched with the learned potential OrbMol-v2. The lowest few of each spin were then relaxed in PBE0-D3(BJ), which also gave the harmonic vibrations. That used x2c-TZVPPall on C and H, and the energies' basis on other atoms.", "energies": "Single points on those structures, each with a search for lower electronic states, in x2c-TZVPPall (quadruple zeta from K on) with added diffuse functions, and with no counterpoise correction. Open shells are unrestricted, and so is a singlet where that lowers it. Each species has the spin that is lowest in ωB97M-V, which is the main method. ωB97M(2) is a double hybrid.", "CCSD(T)": "On restricted Hartree–Fock orbitals, in x2c-TZVPPall, plus MP2's change on going to x2c-QZVPPall with added diffuse functions. Hf to Hg instead have cc-pwCVTZ-PP and cc-pwCVQZ-PP, with core potentials. The valence is correlated, with any shells just under it, and the rest is frozen. It isn't extrapolated to a complete basis.", "thermal_terms": "An ideal gas at 1 bar, of rigid rotors with PBE0-D3(BJ)'s unscaled harmonic vibrations. The entropy of modes under about 100 cm⁻¹ is damped by Grimme's formula. Only one conformer counts, so entropies and free energies of floppy molecules are rough. All the methods share these terms, and the spin–orbit shift.", "charges_and_bond_orders": "Intrinsic charges and spin populations come from the DFT code's own form of intrinsic atomic orbitals, and bond orders are Wiberg–Mayer indices in similar orbitals.", "spin_orbit_coupling": "Only degenerate radicals' first-order lowering is counted, from their PBE0 orbitals, or for a free atom from the DFT code's built-in PBE atom."}, "check_against_measurements": "This reaction counts as unchecked, as the check had too few cases like it. On 36 measured main-group bond enthalpies (nearly all to H, halogens or alkyls, and none of them to Ga or In), ωB97M-V is off by a mean of 10 kJ/mol (3.1%), and passes the marks that were set beforehand.", "check_of_the_search": "Of 139 random reactions that were searched again, with 2.5 times the effort and other random starts, 0 of 263 species and 2 of 32 saddles came out over 4 kJ/mol lower. The largest fall in a barrier was 41 kJ/mol (13%). The reaction enthalpies moved by a mean of 0.1 kJ/mol (0.04%). That leaves out 1 whose repeat hadn't ended.", "products_less_reactants": {"enthalpy_at_298_K_kJ_per_mol": {"ωB97M-V": 308.2, "PBE0-D3(BJ)": 290.9, "r²SCAN-D4": 278.1, "ωB97M(2)": 304.6, "CCSD(T)": 295.3}, "agreement": "The 5 values agree on its sign. They span 30 kJ/mol, or 10% of ωB97M-V's.", "its_parts_kJ_per_mol": {"ωB97M-V electronic energy": 313.0, "spin–orbit shift": -0.9, "PBE0-D3(BJ) zero-point energy": -9.4, "heating to 298 K": 5.6}, "PBE0-D3(BJ)_entropy_at_298_K_J_per_mol_K": 119, "ωB97M-V_Gibbs_energy_at_1_bar_kJ_per_mol": {"298 K": 273, "500 K": 248, "700 K": 224}, "D3(BJ)_dispersion's_part_of_PBE0's_value_kJ_per_mol": 4.5}, "the_broken_bond_in_PBE0-D3(BJ)": {"ligand": "Me", "distances_Å": {"Al–C": 1.987}, "bond_order": 0.87, "relaxed_force_constant_N_per_m": 189, "ligand's_intrinsic_charge_e": -0.43, "ligand's_Bader_charge_e": -0.8, "electronic_energy_to_part_the_unrelaxed_fragments_kJ_per_mol": 335, "their_relaxation_afterwards_kJ_per_mol": {"the rest": 0, "the ligand": -40}}, "ceilings_on_the_rate": {"method": "A rough ceiling, as no path was searched: the equilibrium constant, times the rate at which the two products would rejoin if every collision of hard spheres 5 Å across did so, and at most kT/h. A barrier to rejoining, a change of spin or the need to line up makes the real rate lower, perhaps by powers of ten. It's the forward rate alone, in the high-pressure limit, so a small molecule at a reactor's pressure can be far slower, and a surface far faster. The rates aren't checked against measurements, and an error of 10 kJ/mol changes one 8-fold at 300 °C. The methods share their entropies, whose error can be tenfold too, and isn't in the spread.", "200 °C": {"log10_of_the_rate_per_s": {"ωB97M-V": -17.7, "PBE0-D3(BJ)": -15.8, "r²SCAN-D4": -14.4, "ωB97M(2)": -17.3, "CCSD(T)": -16.3}, "spread_across_methods_in_powers_of_ten": 3.3, "in_ωB97M-V": {"set_by": "the products' parting", "ΔH_kJ_per_mol": 309, "log10_of_the_prefactor_of_exp(−ΔH/RT)_per_s": 16.5}}, "300 °C": {"log10_of_the_rate_per_s": {"ωB97M-V": -11.8, "PBE0-D3(BJ)": -10.2, "r²SCAN-D4": -9.0, "ωB97M(2)": -11.4, "CCSD(T)": -10.6}, "spread_across_methods_in_powers_of_ten": 2.7, "in_ωB97M-V": {"set_by": "the products' parting", "ΔH_kJ_per_mol": 310, "log10_of_the_prefactor_of_exp(−ΔH/RT)_per_s": 16.5}}, "400 °C": {"log10_of_the_rate_per_s": {"ωB97M-V": -7.6, "PBE0-D3(BJ)": -6.3, "r²SCAN-D4": -5.3, "ωB97M(2)": -7.3, "CCSD(T)": -6.6}, "spread_across_methods_in_powers_of_ten": 2.3, "in_ωB97M-V": {"set_by": "the products' parting", "ΔH_kJ_per_mol": 310, "log10_of_the_prefactor_of_exp(−ΔH/RT)_per_s": 16.4}}}, "species": [{"species": "AlMe", "name": "methylaluminium", "formula": "CH3Al", "spin": "singlet", "spins_tried": ["singlet", "triplet"], "starts_relaxed": {"by the learned potential": 22, "by DFT, until clearly higher": 6}, "in_PBE0-D3(BJ)": {"bonds_to_the_centre": [{"ligand": "Me", "count": 1, "distances_Å": {"Al–C": 1.987}, "bond_order": 0.87, "relaxed_force_constant_N_per_m": 189, "ligand's_intrinsic_charge_e": -0.43}], "centre's_charge_e": {"intrinsic": 0.43, "Bader": 0.8}, "dipole_moment_D": 0.7, "highest_filled_level_eV": -5.6, "orbital_gap_eV": 4.2, "zero_point_energy_kJ_per_mol": 87.6, "entropy_at_298_K_J_per_mol_K": 240, "strongest_harmonic_infrared_bands_[cm⁻¹,km/mol]": [[446, 14], [579, 73], [1182, 41], [1417, 29], [3081, 24]], "atoms_Å": "Al 0.000 0.000 0.000; C 1.125 -0.850 -1.401; H 0.805 -0.559 -2.409; H 2.180 -0.566 -1.302; H 1.080 -1.945 -1.352"}}, {"species": "Al", "name": "aluminium atom", "formula": "Al", "spin": "doublet", "⟨S²⟩_in_ωB97M-V": 0.751, "spins_tried": ["doublet", "quartet"], "in_PBE0-D3(BJ)": {"centre's_intrinsic_spin_population": 1.0, "dipole_moment_D": 0.0, "highest_filled_level_eV": -3.89, "orbital_gap_eV": 1.89, "zero_point_energy_kJ_per_mol": 0.0, "entropy_at_298_K_J_per_mol_K": 165, "atoms_Å": "Al 0.000 0.000 0.000"}}, {"species": "Me", "name": "methyl radical", "formula": "CH3", "smiles": "[CH3]", "spin": "doublet", "⟨S²⟩_in_ωB97M-V": 0.753}], "run_times": ["search over shapes, conformers and spins, with the learned potential OrbMol-v2, 2 runs (4 to 5 atoms): 14 to 16 s each on 4 vCPUs (AMD EPYC).", "PBE0-D3(BJ) relaxations and vibrations, in the DFT code, 3 runs (1 to 5 atoms): 5 to 27 s each on 4 vCPUs (AMD EPYC, Intel Xeon).", "single points in four functionals, with PBE0's charges and bond orders, in the DFT code, 3 runs (1 to 5 atoms): 9 to 27 s each on 4 vCPUs (AMD EPYC).", "CCSD(T) in a triple-zeta basis, and MP2 in a quadruple-zeta one, in the DFT code, 3 runs (1 to 5 atoms): 4 to 7 s each on 4 vCPUs (AMD EPYC).", "PBE0-D3(BJ) single points of the two unrelaxed fragments, in the DFT code (1 atoms): 6 s on 4 vCPUs (AMD EPYC)."]}